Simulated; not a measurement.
{"formula": "CsGaH", "space_group": "C2/m", "property": "one free layer's structure and bands, and the energy to peel it off the crystal", "method": {"name": "r²SCAN+rVV10", "program": "dft", "known_error": "In our tests its exfoliation energies lay within the wide scatter of measurements for three crystals and 35% under the one measurement for a fourth, and of gapless layers only graphene has been compared, whose work function it put 0.3 eV too low."}, "notes": ["Energies are for each Å² that the layer has in the crystal.", "The layer's values leave out spin–orbit coupling.", "The layer was relaxed with about 14 Å of vacuum between its images, keeping its symmetry, and wasn't tested for distortions or unstable vibrations. Its cell is converged to about 0.3% by its stress, with any steps made between relaxations in fixed cells.", "The space group and the ground state are the bulk crystal's, as are the sizes of the errors in the later notes, though their warnings about the method hold for the layer too."], "caution": "Some of these results are doubtful; see the notes after them.", "structure": {"free_layer": {"layer_group_in_its_standard_setting": "c2/m11", "cell": {"a": 4.462, "b": 6.479, "gamma": 110.14}, "columns": ["element", "x", "y", "height_Å"], "atoms": [["Cs", 0.0, 0.0001, -1.871], ["Cs", 0.0, 0.9999, 1.871], ["Ga", 0.716, 0.432, -0.018], ["Ga", 0.284, 0.568, 0.018], ["H", 0.5828, 0.1656, -0.012], ["H", 0.4172, 0.8344, 0.012]], "relaxed_in": "r²SCAN+rVV10"}, "bulk_crystal": {"cell": {"a": 12.893, "b": 4.437, "c": 6.594, "beta": 120.6}, "sites": [["Cs", "4i", 0.0856, 0, 0.3487], ["Ga", "4i", 0.2917, 0, 0.0478], ["H", "4i", 0.4096, 0, 0.3153]], "relaxed_in": "r²SCAN+rVV10", "starting_structure": "a calculated one from the Alexandria database"}}, "values": {"exfoliation_energy_meV_per_Å2": 27.9, "exfoliation_energy_meV_per_atom": 133, "layer_band_gap_eV": 0.0, "layer_states_at_fermi_level_per_eV_per_atom": 0.25, "layer_band_overlap_eV": 0.25, "layer_work_function_eV": 1.46, "layer_magnetic_order": "none", "layer_thickness_between_outermost_nuclei_Å": 3.74, "layer_strain_when_freed_percent": {"least": -5.9, "greatest": 0.6}, "layer_spacing_in_the_crystal_Å": 5.66, "shortest_contact_between_layers_Å": 3.96}, "ground_state": {"method": "r²SCAN+rVV10", "program": "dft", "energy_above_hull_meV_per_atom": 56, "magnetic_order": "none"}, "notes_on_the_results": {"notes": ["Those differ slightly, which adds to the error of any difference between the runs, and can by itself fail a check.", "The layer's bands overlap only slightly, and the method makes gaps too narrow, so the real layer may have one.", "The shortest contact between the crystal's layers is Cs–Cs, which may be partly a chemical bond, unlike those in the van der Waals crystals of our tests.", "The remaining notes are on the crystal's structure and ground state.", "The ground state's bands, in r²SCAN+rVV10, touch or overlap only slightly, and that functional can close a real gap."]}, "run_times": {"this_property": ["r²SCAN+rVV10 single point, 6 runs (6 atoms, 1,248 k-points): 19 to 33 s each on 16 vCPUs (Intel Xeon), summing to 2.6 min.", "r²SCAN+rVV10 single point (6 atoms, 104 k-points, cell with vacuum): 1.7 min on 4 vCPUs (Intel Xeon).", "r²SCAN+rVV10 single point (6 atoms, 169 k-points, cell with vacuum): 40 s on 16 vCPUs (Intel Xeon).", "r²SCAN+rVV10 relaxation in a fixed cell, 7 runs (6 atoms, 104 k-points, cell with vacuum): from 71 s (5 steps) to 3.3 min (7 steps) on 16 vCPUs (Intel Xeon), summing to 12 min.", "r²SCAN+rVV10 relaxation in a fixed cell (6 atoms, 1,248 k-points, 7 steps): 74 s on 16 vCPUs (Intel Xeon).", "r²SCAN+rVV10 single point with band energies, 3 runs (6 atoms, 169 k-points, cell with vacuum): from 29 s (bands at 20 k-points) to 36 s (bands at 146 k-points) on 16 vCPUs, summing to 96 s.", "Together these used 4.9 vCPU-hours."]}}